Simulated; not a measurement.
{"formula": "Mg3Rh2Cd3", "space_group": "P-62m", "property": "relaxed structure and formation energy", "method": {"name": "r²SCAN", "program": "dft", "known_error": "On alloys and other crystals with few anions or none in our tests, it missed measured formation enthalpies by 0.05 eV per atom and volumes by 1.5% on average. Its competing phases and elements may have used any of our builds. Put on one zero, their energies agreed within 0.13 meV per atom in nine of ten, but about one magnetic run in fifty ended in another state."}, "notes": ["A learned potential took the relaxation's first steps, and DFT finished it. No distortion of lower symmetry was looked for, except any that an order of spins or orbitals brings, so the crystal may be unstable against one.", "The hull is built from a list of measured and predicted phases of these elements, in the same method. Most of those were relaxed by a learned potential and then loosely by DFT, which in a few left the potential's cell as it was.", "In our tests the cohesive energies of 22 transition metals missed by 0.4 eV per atom on average, and a compound carries its elements' errors in proportion.", "The states at the Fermi level are averaged over about 0.1 eV.", "The formation energy is relative to hcp Mg, fcc Rh and hcp Cd.", "Our list of phases has no other structure of this formula, so none was compared."], "structure": {"cell": {"a": 7.265, "c": 3.174}, "sites": [["Mg", "3f", 0.4204, 0, 0], ["Rh", "2d", "1/3", "2/3", 0.5], ["Cd", "3g", 0.7637, 0, 0.5]], "relaxed_in": "r²SCAN", "before_relaxation": {"source": "a calculated one from the Alexandria database", "space_group": "P-62m", "cell": {"a": 7.372, "c": 3.164}, "sites": [["Mg", "3f", 0.4189, 0, 0], ["Rh", "2d", "1/3", "2/3", 0.5], ["Cd", "3g", 0.7623, 0, 0.5]]}}, "values": {"formation_energy_eV_per_atom": -0.296, "energy_above_hull_meV_per_atom": 22, "cohesive_energy_eV_per_atom": 2.7, "band_gap_eV": 0.0, "states_at_fermi_level_per_eV_per_atom": 0.39, "unenhanced_sommerfeld_coefficient_mJ_per_K2_per_mol_of_atoms": 0.91, "density_g_per_cm3": 7.05, "volume_Å3_per_atom": 18.14, "magnetic_order": "none", "dimensions_of_bonding": 3, "is_polar": false, "nearest_neighbours_Å": {"Mg–Rh": 2.69, "Rh–Cd": 2.84}, "neighbours": {"Mg": "4 Rh at 2.69 Å, 6 Cd (2 at 2.96 and 4 at 3.09 Å) and 2 Mg at 3.17 Å", "Rh": "6 Mg at 2.69 Å, 3 Cd at 2.84 Å and 2 Rh at 3.17 Å", "Cd": "2 Rh at 2.84 Å, 6 Mg (2 at 2.96 and 4 at 3.09 Å) and 4 Cd (2 at 2.97 and 2 at 3.17 Å)"}, "lowest_mixture_of_other_formulas": [{"formula": "Mg2RhCd", "space_group": "P4/mmm", "share_of_atoms": 0.558, "formation_energy_eV_per_atom": -0.358, "structure_is_from": "Alexandria"}, {"formula": "Rh2Cd11", "space_group": "I-43m", "share_of_atoms": 0.25, "formation_energy_eV_per_atom": -0.14, "structure_is_by_analogy": true}, {"formula": "Mg4Rh3Cd", "space_group": "P4/mmm", "share_of_atoms": 0.192, "formation_energy_eV_per_atom": -0.435, "structure_is_by_analogy": true}], "energy_above_that_mixture_meV_per_atom": 22}, "notes_on_the_results": {"notes": ["The relaxed crystal is itself among the listed phases, one from Alexandria.", "No lower state came from starting with parallel or opposed spins."]}, "run_times": {"relaxation_and_ground_state": ["The learned potential PET-MAD, first guess at the structure, which DFT may not use (8 atoms): 14 s on 4 vCPUs (Intel Xeon).", "r²SCAN single point, 12 runs: from 6 s (8 atoms, 396 k-points, light settings) to 62 s (16 atoms, 198 k-points, spin-polarised, light settings) on 4 vCPUs, summing to 3.8 min.", "r²SCAN relaxation, 2 runs (8 atoms): 16 s (300 k-points, 5 steps) and 34 s (784 k-points, 4 steps) on 4 vCPUs (Intel Xeon 6975P-C).", "r²SCAN single point with band energies (8 atoms, 432 k-points, bands at 152 k-points): 38 s on 4 vCPUs (Intel Xeon 6975P-C).", "Together these used 22 vCPU-minutes."]}}